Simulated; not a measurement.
{"series": "Guests making the same hops into vacancies of amorphous W₄N, in which only the guest changes", "guest": "Pt", "host": "amorphous W₄N", "what": "One Pt atom on a site of W, hopping into a vacancy of that site's element beside it. A real glass needn't diffuse by vacancies, which can close up, above all when it's warm.", "method": "Plane-wave PAW DFT in our DFT code, in neutral cells at the host's own lattice, with a Gaussian smearing of 0.1 eV and no vibrational terms. r²SCAN relaxed the atoms to about 0.025 eV/Å, and ran climbing-image elastic bands to 0.06, at the one k-point (¼, ¼, ¼) and without the program's default test that a top has only one unstable direction. Its energies are single points with a search for lower electronic states, on a shifted 2×2×2 mesh, with a smooth cutoff centred on 570 eV, and are extrapolated to no smearing. PBEsol and RPBE have the same structures, scaled to the host's volume in that functional, with no relaxation or search of their own, so a very low barrier can come out negative. They start from r²SCAN's state, or for a foreign guest from V to Ni afresh, with a moment on it.", "search": "The learned potential PET-MAD-S 1.6 tried 24 random vacancies, each with up to three of its nearest like atoms. 24 stayed open at both ends of a hop with a barrier, and each took its easiest such hop. r²SCAN ran 12 of them for the host's own atom, and these are among those that it confirmed. So they aren't a fair sample of all its sites, and probably favour that atom over a guest. A guest starts from that atom's band. The potential also relaxed three bowed paths for it, and r²SCAN ran the lowest that went another way, if that was about as low. Other neighbours' hops, and the vacancy's way back round the guest, weren't tried.", "definitions": "The substitution energy is that of exchanging a host atom for the guest, with both elements as reservoirs. It and the binding count from any lower state to which the host relaxed once its atom was put back (host_settled_by_eV). A vacancy's formation energy is against its own element too. The binding is positive where the guest makes the vacancy cheaper to form. The barrier is the path's top over its start. The activation over the host's own atom is the guest's barrier, less that atom's on the same hop and less the binding. An element's reference is its crystal, relaxed in each functional: face-centred cubic Pt; body-centred cubic W. A rate is (kT/h) exp(−barrier/kT), with that prefactor assumed, for a guest that is already at the start. It ignores the hop back, and so is no rate of diffusion. Neighbours lie within 0.45 Å of the sum of the two covalent radii. Charges and volumes are Bader's, and are null where the program warned of unstable basins at or beside the guest, and for Be, whose charges proved erratic. Moments are Hirshfeld's, and in a host that is otherwise no magnet a small one on the cell alone may be an artefact. atoms_near lists those within 3.6 Å of the guest, by their x, y and z from it in Å. band is at the one k-point, and gives each image's distance of the guest from its start in Å, and its energy in eV. Of the other bands, an unfinished one was usually stopped as too high, so its top is no saddle, and one to no well ends under 0.05 eV below its top. band's_warnings are the program's own codes. estimated_change_at_a_relaxed_volume_eV comes from the pressures and the bulk modulus, and isn't included in any value.", "lab_check": "This sort of host hasn't been checked. In metallic glasses, changes between guests in the main method's mean activation over the host's own atom missed those in measured activation energies of diffusion by 105% of their size.", "known_errors": "Sites differ, and one guest's barriers in one host scatter by a median 60% of their mean. A missed path leaves a barrier too high. Twice as many bowed paths from another seed moved 48 barriers by a mean of 0.000 eV (0.0% of their mean size). Going from the one k-point to the mesh moved 1309 barriers of voids and vacancies by a mean of 0.05 eV (5% of their mean size), and a 3×3×3 mesh then moved 16 voids' barriers by a mean of 0.02 eV (1% of their mean size). VASP's r²SCAN, on the same structures, differed from 23 barriers by a mean of 0.005 eV (0.5% of their mean size). The test of a top's order left 13 voids' barriers unchanged, 12 of them in metallic glasses. Three more, in trial cells of nitrides, gave no comparison, as the repeat found a lower start. No larger cell was tried.", "the_host": {"cells": "3 periodic cells with no surface, chosen from four or five for a low energy and no strong Bragg peak, though so small a cell can be partly ordered or demixed. Learned potentials quenched them from the melt (NEP89, under 1 GPa, at about 200 and 600 K/ps; PET-MAD-S 1.6 at about 1000 K/ps), with springs to keep hot anions from pairing. The learned PET-MAD-S 1.6 annealed each briefly and kept whichever of 550 or more local disturbances, swaps of unlike atoms among them, lowered it, and r²SCAN relaxed it to about zero stress. Such a glass can still settle further, and a deposited film can be more porous, less pure or crystalline.", "atoms_in_a_cell": {"N": 20, "W": 80}, "in_r²SCAN_without_spin": {"density_g_cm3": 17.42, "one_cell's_rough_bulk_modulus_GPa": 300, "states_at_the_Fermi_level_per_eV_and_atom": 0.53, "mean_Bader_charges_e": {"N": -1.56, "W": 0.39}}}, "over_the_hops": {"on_W_sites": {"substitution_energy_eV": {"count": 4, "mean": {"r²SCAN": -0.34, "PBEsol": -0.34, "RPBE": -0.28}, "r²SCAN's_range": [-0.93, 0.63], "r²SCAN's_standard_error": 0.35, "methods'_agreement_beyond_0.05_eV": {"on_each_member's_sign": {"agree": 4, "disagree": 0}, "on_each_pair's_order": {"agree": 6, "disagree": 0}}}, "activation_over_the_host's_own_atom_eV": {"count": 3, "mean": {"r²SCAN": -0.33, "PBEsol": -0.26, "RPBE": -0.34}, "r²SCAN's_range": [-0.73, 0.09], "r²SCAN's_standard_error": 0.24, "methods'_agreement_beyond_0.05_eV": {"on_each_member's_sign": {"agree": 2, "disagree": 0, "too_close_to_tell": 1}, "on_each_pair's_order": {"agree": 3, "disagree": 0}}}}}, "hops": [{"hop": 1, "cell": 1, "between_sites_of": "W", "substitution_energy_eV": {"r²SCAN": -0.29, "PBEsol": -0.37, "RPBE": -0.25}, "activation_over_the_host's_own_atom_eV": {"r²SCAN": -0.35, "PBEsol": -0.22, "RPBE": -0.38}, "barrier_of_the_host's_own_atom_eV": {"r²SCAN": 1.49, "PBEsol": 1.36, "RPBE": 1.4}, "vacancy's_formation_energy_with_no_guest_eV": {"r²SCAN": 2.78, "PBEsol": 2.84, "RPBE": 2.61}, "in_r²SCAN": {"with_no_vacancy": {"distance_from_the_site_Å": 0.1, "neighbours": {"W": {"count": 12, "shortest_Å": 2.59, "mean_Å": 2.81}}, "charge_e": -1.36, "volume_Å³": 18.2, "moment_μB": 0.0}, "at_the_start": {"neighbours": {"W": {"count": 11, "shortest_Å": 2.53, "mean_Å": 2.81}}, "charge_e": -1.33, "volume_Å³": 19.4, "moment_μB": 0.0, "atoms_near": "W -1.53 -1.38 1.47; W 2.54 0.33 0.58; W -0.78 -0.02 -2.61; W -1.03 2.41 -0.87; W 1.42 1.69 -1.66; W 1.85 -1.38 -1.55; W 0.41 0.34 2.75; W -0.77 -2.43 -1.24; W -2.85 -0.19 -0.66; W 0.97 2.61 1.16; W 1.65 -1.89 1.90"}, "at_the_top": {"neighbours": {"W": {"count": 10, "shortest_Å": 2.6, "mean_Å": 2.92}}, "charge_e": -1.02, "volume_Å³": 20.2, "moment_μB": 0.0, "atoms_near": "W -0.75 -2.27 1.01; W -0.30 2.05 -1.59; W 1.66 1.91 0.89; W 1.23 -0.57 2.45; W -2.27 -1.29 -1.06; W 1.97 0.77 -1.94; W -0.13 -0.88 -2.82; W 2.94 -0.54 0.20; W -0.77 3.18 0.93; W -3.06 1.51 -0.31; W -3.21 -0.52 1.34"}, "moving_most_across_the_top": "the guest", "at_the_end": {"neighbours": {"W": {"count": 11, "shortest_Å": 2.68, "mean_Å": 2.79}}, "charge_e": -1.47, "volume_Å³": 19.5, "moment_μB": 0.0}, "jump_Å": 2.53, "neighbours_left_behind": 6, "other_atoms_that_moved_over_1_Å": [], "band": [[0.0, 0.0], [0.0, 0.02], [0.3, 0.26], [1.1], [2.0, 0.05], [2.5, -0.8], [2.5, -0.84]], "moved_with_spin": false, "rise_in_the_cell's_pressure_from_start_to_top_GPa": 0.15, "estimated_change_at_a_relaxed_volume_eV": {"barrier": 0.01}}}, {"hop": 2, "cell": 1, "between_sites_of": "W", "substitution_energy_eV": {"r²SCAN": 0.63, "PBEsol": 0.73, "RPBE": 0.57}, "activation_over_the_host's_own_atom_eV": {"r²SCAN": -0.73, "PBEsol": -0.58, "RPBE": -0.64}, "barrier_of_the_host's_own_atom_eV": {"r²SCAN": 0.71, "PBEsol": 0.54, "RPBE": 0.64}, "vacancy's_formation_energy_with_no_guest_eV": {"r²SCAN": 2.78, "PBEsol": 2.98, "RPBE": 2.64}, "in_r²SCAN": {"with_no_vacancy": {"distance_from_the_site_Å": 0.7, "neighbours": {"W": {"count": 8, "shortest_Å": 2.49, "mean_Å": 2.73}}, "charge_e": -1.04, "volume_Å³": 18.7, "moment_μB": 0.0}, "at_the_start": {"neighbours": {"N": {"count": 1, "shortest_Å": 2.48, "mean_Å": 2.48}, "W": {"count": 8, "shortest_Å": 2.51, "mean_Å": 2.77}}, "charge_e": -0.91, "volume_Å³": 19.4, "moment_μB": 0.0, "atoms_near": "N 0.86 -2.23 -0.69; W -0.13 0.26 2.49; W 0.00 2.17 -1.46; N 1.65 1.00 -1.81; W -1.30 -2.30 -0.31; W -2.04 0.01 -1.77; W -1.94 1.74 0.78; W 1.22 2.29 1.07; W 0.85 -2.27 1.45; N -2.23 0.37 2.32; N -3.30 0.22 -0.16; W 0.62 0.00 -3.31; W -0.25 -2.28 -2.66"}, "at_the_top": {"neighbours": {"N": {"count": 1, "shortest_Å": 2.52, "mean_Å": 2.52}, "W": {"count": 7, "shortest_Å": 2.46, "mean_Å": 2.72}}, "charge_e": -0.92, "volume_Å³": 20.2, "moment_μB": 0.0, "atoms_near": "W -0.43 0.06 2.43; N 1.42 0.79 -1.92; W -0.18 2.03 -1.61; N 0.62 -2.47 -0.81; W -1.52 -2.22 -0.31; W -2.18 1.54 0.63; W 1.05 2.44 0.92; W -2.06 -0.09 -1.99; W 0.63 -2.49 1.32; N -3.28 -0.21 -0.28; N -2.47 0.20 2.25; W 0.43 -0.20 -3.45"}, "moving_most_across_the_top": "N, 3.3 Å from the guest", "at_the_end": {"neighbours": {"W": {"count": 12, "shortest_Å": 2.63, "mean_Å": 2.92}}, "charge_e": -1.21, "volume_Å³": 20.6, "moment_μB": 0.0}, "jump_Å": 3.07, "neighbours_left_behind": 6, "other_atoms_that_moved_over_1_Å": [], "band": [[0.0, 0.0], [0.3], [0.5, 0.02], [0.7, -0.15], [1.4, -0.4], [1.9, -0.89], [2.5, -1.83], [2.9, -2.27], [3.0, -2.38], [3.0, -2.4], [3.1, -2.29]], "band's_warnings": ["neb_end_point"], "moved_with_spin": false, "estimated_change_at_a_relaxed_volume_eV": {"barrier": -0.01}}}, {"hop": 3, "cell": 2, "between_sites_of": "W", "substitution_energy_eV": {"r²SCAN": -0.76, "PBEsol": -0.67, "RPBE": -0.62}, "activation_over_the_host's_own_atom_eV": {"r²SCAN": 0.09, "PBEsol": 0.03, "RPBE": 0.01}, "barrier_of_the_host's_own_atom_eV": {"r²SCAN": 0.39, "PBEsol": 0.3, "RPBE": 0.37}, "vacancy's_formation_energy_with_no_guest_eV": {"r²SCAN": 1.91, "PBEsol": 2.06, "RPBE": 1.84}, "in_r²SCAN": {"with_no_vacancy": {"distance_from_the_site_Å": 0.1, "neighbours": {"W": {"count": 11, "shortest_Å": 2.56, "mean_Å": 2.84}}, "charge_e": -1.31, "volume_Å³": 19.5, "moment_μB": 0.0}, "at_the_start": {"neighbours": {"W": {"count": 10, "shortest_Å": 2.71, "mean_Å": 2.86}}, "charge_e": -1.16, "volume_Å³": 21.5, "moment_μB": 0.0, "atoms_near": "W -0.16 -2.24 -1.50; W 0.93 -0.48 2.54; W 1.51 2.12 0.91; W -0.94 0.77 -2.52; W -1.36 -2.16 1.16; W 1.91 1.38 -1.66; W -2.66 -0.86 -0.77; W -0.74 2.70 -0.86; W 1.45 -2.48 0.74; W 3.06 -0.17 0.49; N 2.77 -1.86 -0.66"}, "at_the_top": {"neighbours": {"W": {"count": 10, "shortest_Å": 2.73, "mean_Å": 2.96}}, "charge_e": -1.02, "volume_Å³": 20.7, "moment_μB": 0.0, "atoms_near": "W 2.10 1.68 0.46; W -0.22 2.37 -1.36; W 1.45 -1.07 2.07; W 0.68 -2.03 -1.72; W -0.77 -2.59 0.71; W -2.15 -1.29 -1.25; W -0.40 0.37 -2.97; N -3.24 0.32 -0.25; W -0.24 3.09 1.12; W 2.40 0.91 -2.07; W -2.60 2.09 0.69; W -3.06 -0.67 1.53; W -1.56 1.16 3.00"}, "moving_most_across_the_top": "the guest", "at_the_end": {"neighbours": {"W": {"count": 12, "shortest_Å": 2.69, "mean_Å": 2.94}}, "charge_e": -1.16, "volume_Å³": 20.2, "moment_μB": 0.0}, "jump_Å": 1.78, "neighbours_left_behind": 4, "other_atoms_that_moved_over_1_Å": ["W 1.1"], "band": [[0.0, 0.0], [0.1, 0.0], [0.4, 0.31], [0.8], [1.3, 0.3], [1.6, -0.03], [1.8, -0.13]], "moved_with_spin": false, "rise_in_the_cell's_pressure_from_start_to_top_GPa": -0.69, "estimated_change_at_a_relaxed_volume_eV": {"barrier": -0.04}}}, {"hop": 4, "cell": 3, "between_sites_of": "W", "no_barrier": "From both sites the guest relaxed to within 1 Å of one place, so it makes no hop between them.", "no_binding": "Beside the vacancy the guest led to an arrangement that is lower for the host's own atom too, and that gain would count as binding.", "substitution_energy_eV": {"r²SCAN": -0.93, "PBEsol": -1.03, "RPBE": -0.83}, "barrier_of_the_host's_own_atom_eV": {"r²SCAN": 0.61, "PBEsol": 0.49}, "vacancy's_formation_energy_with_no_guest_eV": {"r²SCAN": 2.12, "PBEsol": 2.2, "RPBE": 1.99}, "in_r²SCAN": {"with_no_vacancy": {"distance_from_the_site_Å": 0.5, "neighbours": {"N": {"count": 1, "shortest_Å": 2.36, "mean_Å": 2.36}, "W": {"count": 8, "shortest_Å": 2.54, "mean_Å": 2.78}}, "charge_e": -1.16, "volume_Å³": 20.7, "moment_μB": 0.0}, "at_the_start": {"neighbours": {"W": {"count": 8, "shortest_Å": 2.6, "mean_Å": 2.89}}, "charge_e": -1.03, "volume_Å³": 22.9, "moment_μB": 0.0, "atoms_near": "W -1.20 0.07 2.31; W 2.40 -1.04 -0.67; W 0.81 -0.43 -2.66; W -2.26 -1.78 0.52; W -1.34 -1.65 -2.01; W 2.23 1.77 -0.74; W 0.87 -2.44 1.44; N 2.63 -1.22 1.42; W 1.46 2.11 2.03; W -1.17 2.90 1.58; N -1.50 2.50 -2.00"}}}], "run_times": ["r²SCAN relaxations and elastic bands in our DFT code, for a hop into a vacancy, 3 runs (99 atoms): 30 to 52 s each on one H200.", "searches for lower electronic states, and single points in r²SCAN, PBEsol and RPBE, in our DFT code, 7 runs (99 to 100 atoms): 873 to 4,632 s each on 16 vCPUs (AMD EPYC, Intel Xeon).", "a search for paths on the learned potential PET-MAD-S 1.6, 4 runs (99 atoms): 425 to 696 s each on 4 vCPUs (AMD EPYC, Intel Xeon).", "r²SCAN relaxations and elastic bands in our DFT code, for a hop into a vacancy, 5 runs (99 atoms): 24 to 37 s each on one H100.", "searches for lower electronic states, and single points in r²SCAN, PBEsol and RPBE, in our DFT code, 8 runs (99 to 100 atoms): 33 to 99 s each on one H100.", "r²SCAN relaxations in our DFT code, of a guest on the host's site, 4 runs (100 atoms): 249 to 694 s each on 8 vCPUs (AMD EPYC, Intel Xeon).", "r²SCAN relaxation of an element's crystal in our DFT code, 2 runs (1 atoms): 10 to 20 s each on 8 vCPUs (AMD EPYC).", "PBEsol relaxation of an element's crystal in our DFT code, 2 runs (1 atoms): 7 to 20 s each on 8 vCPUs (AMD EPYC).", "RPBE relaxation of an element's crystal in our DFT code, 2 runs (1 atoms): 7 to 13 s each on 8 vCPUs (AMD EPYC)."]}